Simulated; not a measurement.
{"formula": "CuNiS2", "space_group": "Pmn2_1", "property": "relaxed structure and formation energy", "method": {"name": "r²SCAN", "program": "dft", "known_error": "On compounds other than oxides and halides in our tests, it missed measured formation enthalpies by 0.06 eV per atom and volumes by 1.6% on average. Its competing phases and elements may have used any of our builds. Put on one zero, their energies agreed within 0.13 meV per atom in nine of ten, but about one magnetic run in fifty ended in another state."}, "notes": ["A learned potential took the relaxation's first steps, and DFT finished it. No distortion of lower symmetry was looked for, except any that an order of spins or orbitals brings, so the crystal may be unstable against one.", "The hull is built from a list of measured and predicted phases of these elements, in the same method. Most of those were relaxed by a learned potential and then loosely by DFT, which in a few left the potential's cell as it was.", "In our tests the cohesive energies of 22 transition metals missed by 0.4 eV per atom on average, and a compound carries its elements' errors in proportion.", "The states at the Fermi level are averaged over about 0.1 eV.", "A label such as S1 counts that element's sites, in the structure's order.", "The formation energy is relative to fcc Cu, ferromagnetic fcc Ni and orthorhombic S₈."], "values": {"formation_energy_eV_per_atom": -0.379, "energy_above_hull_meV_per_atom": 15, "cohesive_energy_eV_per_atom": 3.99, "band_gap_eV": 0.0, "states_at_fermi_level_per_eV_per_atom": 0.37, "unenhanced_sommerfeld_coefficient_mJ_per_K2_per_mol_of_atoms": 0.86, "density_g_per_cm3": 5.1, "volume_Å3_per_atom": 15.17, "magnetic_order": "none", "dimensions_of_bonding": 3, "is_polar": true, "nearest_neighbours_Å": {"Cu–S": 2.23, "Ni–S": 2.23}, "neighbours": {"Cu": "4 S (1 at 2.23, 1 at 2.24 and 2 at 2.34 Å) and 1 Ni at 2.69 Å [CuS₄ tetrahedron, angles 90 to 117°]", "Ni": "5 S (2 at 2.23, 2 at 2.26 and 1 at 2.27 Å) and 1 Cu at 2.69 Å [NiS₅ square pyramid]", "S1": "3 Cu (1 at 2.23 and 2 at 2.34 Å) and 2 Ni at 2.26 Å", "S2": "3 Ni (2 at 2.23 and 1 at 2.27 Å) and 1 Cu at 2.24 Å"}, "shortest_distances_of_other_pairs_Å": {"Cu–Cu": 3.31, "Ni–Ni": 3.31}, "lowest_mixture_of_other_formulas": [{"formula": "Ni3S4", "space_group": "Fd-3m", "share_of_atoms": 0.583, "formation_energy_eV_per_atom": -0.484, "structure_is_from": "the Materials Project"}, {"formula": "Cu3S2", "space_group": "P-42_1m", "share_of_atoms": 0.417, "formation_energy_eV_per_atom": -0.267, "structure_is_by_analogy": true}], "energy_above_that_mixture_meV_per_atom": 15}, "structure": {"cell": {"a": 3.312, "b": 6.245, "c": 5.867}, "sites": [["Cu", "2a", 0, 0.1004, 0], ["Ni", "2a", 0, 0.6712, 0.0454], ["S", "2a", 0, 0.1381, 0.3777], ["S", "2a", 0, 0.3993, 0.789]], "relaxed_in": "r²SCAN", "before_relaxation": {"source": "a calculated one from the Alexandria database", "space_group": "Pmn2_1", "cell": {"a": 3.336, "b": 6.287, "c": 5.901}, "sites": [["Cu", "2a", 0, 0.0988, 0], ["Ni", "2a", 0, 0.6685, 0.0463], ["S", "2a", 0, 0.1399, 0.3785], ["S", "2a", 0, 0.3985, 0.7903]]}}, "notes_on_the_results": {"notes": ["Through its 4 S, Cu shares an edge with 1 Ni, and corners with 6 Cu (Cu–S–Cu 90 to 104°) and 7 Ni. Through its 5 S, Ni shares edges with 1 Cu and 2 Ni, and corners with 7 Cu and 4 Ni (Ni–S–Ni 125°).", "Another structure of this formula, one from Alexandria in space group Cmc2_1, lies 5 meV per atom above the crystal, which counts as a tie, and its volume is about 7% larger.", "No lower state came from starting with parallel or opposed spins. The first, coarse run had moments, which died in the relaxation."]}, "run_times": {"relaxation_and_ground_state": ["The learned potential PET-OMat, first guess at the structure, which DFT may not use (8 atoms): 8 s on 4 vCPUs (AMD EPYC).", "r²SCAN single point, 8 runs (8 atoms): from 11 s (360 k-points, light settings) to 26 s (728 k-points) on 4 vCPUs (AMD EPYC), summing to 2.4 min.", "r²SCAN single point, 5 runs (spin-polarised, light settings): from 10 s (8 atoms, 360 k-points) to 34 s (16 atoms, 200 k-points) on 16 vCPUs (AMD EPYC), summing to 1.9 min.", "r²SCAN relaxation, 2 runs (8 atoms, 320 k-points, spin-polarised, 6 steps): 16 to 17 s each on 16 vCPUs (AMD EPYC).", "r²SCAN single point with band energies (8 atoms, 360 k-points, bands at 318 k-points): 8 s on 16 vCPUs (AMD EPYC).", "Together these used 51 vCPU-minutes."]}}